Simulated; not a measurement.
{"subject": "Diffusion of one Pt adatom at a close-packed step of Al(100)", "series": ["Adatoms at a close-packed step of Al(100), in which the adatom changes", "Pt adatoms at a close-packed step of metals' fcc (100) faces, in which the substrate's metal changes"], "substrate": "The cell has Al₈₀ and one adatom, in 11.28 × 12.93 Å at 84°, and is 23.8 Å high. It was cut from the fcc crystal (a = 3.990 Å in r²SCAN+rVV10), with close-packed rows along x, and its lowest 40 atoms are held. The slab is the vicinal (9 1 1) face, whose straight steps have no kinks and lie only four or five rows apart. The clean slab was relaxed in each semilocal method, also from one random shake, which found nothing lower by over 0.02 eV. No other reconstruction was tried, whatever the real face does.", "method": {"r²SCAN+rVV10": "Plane-wave PAW in the DFT code, with a cutoff of 570 eV (the middle of a smooth one), 3 × 3 k-points centred on Γ, Gaussian smearing of 0.15 eV extrapolated to zero, and a dipole correction. Sites and saddles were run without spin, unless a test of each found a lower magnetic state. Each site and saddle is converged to 0.03 eV/Å on DFT's own forces, and each saddle's DFT curvature along its path is negative or nearly zero, unless a doubt says otherwise. Forces had an SCF tolerance of 1e-6 eV an atom, which is looser than the default. Each energy had the default, and the program's search for lower electronic states.", "PBEsol": "Converged in the same way at its own lattice constant (+0.6%), with a cutoff of 420 eV. r²SCAN+rVV10's points didn't give its barriers, so it had a search of its own, from those paths.", "RPBE": "Converged in the same way at its own lattice constant (+1.9%), with a cutoff of 420 eV. Its points began at r²SCAN+rVV10's, and it had no search of its own for other sites or paths.", "search": "The learned potential PET-MAD-S v1.6.0, corrected to this case's 39 r²SCAN+rVV10 points, proposed the structures. From 20 unlike places it found 4 sites and traced 6 paths between sites, and 1 exchange with one surface atom, of which DFT followed the lowest if it came within about 0.6 eV of the hops. Every energy here is DFT's, but which sites a saddle joins, and the stability of each point in other directions, rest on that corrected potential.", "left_out": "The energies have no zero-point or thermal part, and no spin–orbit coupling. The cell is neutral, and the surface has no defects but those named."}, "known_errors": ["Against 5 measured barriers along steps, r²SCAN+rVV10's median error is 35% (0.27 eV), and against 10 measured Ehrlich–Schwoebel barriers it is 0.15 eV (120% of their mean size), with 0.68 eV the worst. PBEsol's are 39% and 136%, and RPBE's 30% and 98%. Always guessing the median measured value would err by 18% and 0.05 eV (44%), so both miss our marks. It was noticed afterwards that one measured descent probably counts from a trap at the step's brink. Counted so, r²SCAN+rVV10's median error falls to 0.10 eV (85%), which still misses. Real steps have kinks, at which descent can be easier. On flat faces, mostly of metals, r²SCAN+rVV10's barriers have a median error of 26% against 87 measurements, which misses our mark of 20%.", "Against 26 measured adsorption energies of metal atoms, nearly all on metals, r²SCAN+rVV10's median error is 26% (0.53 eV; always guessing the measured median gives 15%), and it binds too strongly in 21. That misses our mark of 10%.", "A harder search from other starts, begun on another potential, was made for 7 random cases of this sort (1 slower one had not ended, and may do worse). It changed none of 27 barriers by over 0.03 eV, and 1 more had a value in only one of the searches. Rearranged structures are only met by chance, and it met one over 0.1 eV below the usual search's lowest in none of those cases.", "In 4 random cases at steps, one more layer with a finer k-mesh and more vacuum changed barriers by a mean of 0.02 eV (4% of their mean size) and at most 0.05 eV, and adsorption energies by a mean of 0.01 eV (1% or less of their mean size) and at most 0.01 eV. It changed one case's Ehrlich–Schwoebel barriers by more, from +0.09 to -0.06 eV by a hop, and from -0.07 to -0.16 by exchange. Wider terraces weren't tried. "], "meanings": "An adsorption energy is from the clean slab and the free atom, and is negative where the atom binds. The terrace's hop runs along the step, between the first and second rows behind the edge's own. A barrier for descending counts from the lowest site at the brink, or from the terrace's if the brink has none. An Ehrlich–Schwoebel barrier is the descent's saddle less that of the terrace's hop. In an exchange the adatom takes the place of an atom of the edge, and pushes it out to the step's foot. Exchange on the terrace and along the foot isn't covered, though on some (100) faces it is the terrace's easier move.", "energies_eV": {"barrier for descending by a hop": {"r²SCAN+rVV10": 1.968, "PBEsol": 2.047, "RPBE": 1.602}, "barrier for descending by exchange": {"r²SCAN+rVV10": 0.347, "PBEsol": 0.338, "RPBE": 0.402}, "adsorption energy at the step's foot": {"r²SCAN+rVV10": -7.601, "PBEsol": -7.911, "RPBE": -6.511}, "adsorption energy in the rearranged structure": {"r²SCAN+rVV10": -7.598}}, "not_found": ["The barrier for hopping on the terrace isn't given in r²SCAN+rVV10 and RPBE, as r²SCAN+rVV10's lowest route runs below the site from which it starts, by 1.70 eV on the corrected potential, so the atom may be trapped on the way. That route's top lies 0.01 and 0.02 eV above the site.", "The barrier for hopping on the terrace isn't given in PBEsol, as PBEsol's lowest route runs below the site from which it starts, by 1.46 eV on the corrected potential, so the atom may be trapped on the way. That route's top lies 0.04 eV above the site.", "Nor is any Ehrlich–Schwoebel barrier given in r²SCAN+rVV10, PBEsol and RPBE, as those count from the terrace's saddle.", "The energy at the step's foot from the terrace isn't given in r²SCAN+rVV10, PBEsol and RPBE, as its search lost a lower site."], "agreement_between_methods": ["The barrier for hopping along the step's foot spans 0.142 eV among these 3 methods, or 19% of their mean size.", "The adsorption energy at the step's foot spans 1.400 eV among these 3 methods, or 19% of their mean size.", "Of descent by a hop and descent by exchange, descent by exchange is lower in r²SCAN+rVV10, PBEsol and RPBE.", "They agree on the sign of each energy that more than one of them gives."], "rates_per_second": {"about": "At 25, 100, 250 and 400 °C, for crossing one copy of that saddle from the site that its barrier counts from, by transition-state theory with no tunnelling or recrossing. Every method takes r²SCAN+rVV10's prefactors, which treat the adatom alone, on a held slab, as a quantum harmonic oscillator. The prefactors haven't been checked against measurements, and an error of 0.1 eV in a barrier changes a rate 49-fold at 25 °C and 5.6-fold at 400 °C.", "hopping along the step's foot": {"prefactor": "3.3e12, 3.3e12, 3.3e12, 3.3e12 (assumed to be that for descending by a hop, so these rates may be tenfold off or more)", "r²SCAN+rVV10": "7.8e-2, 4.3e1, 5.6e4, 3.0e6", "PBEsol": "2.2e-1, 9.9e1, 1.0e5, 4.8e6", "RPBE": "2.0e1, 3.5e3, 1.3e6, 3.5e7", "fastest_over_slowest": "2.5e2, 83, 23, 12"}, "descending by a hop": {"prefactor": "3.3e12, 3.3e12, 3.3e12, 3.3e12 (from vibrations of 2.8, 4.0 and 4.1 THz at the site, and 3.4 and 4.2 THz across the saddle)", "r²SCAN+rVV10": "1.8e-21, 8.6e-15, 3.6e-7, 6.0e-3", "PBEsol": "8.2e-23, 7.4e-16, 6.2e-8, 1.5e-3", "RPBE": "2.7e-15, 7.6e-10, 1.2e-3, 3.3e0", "fastest_over_slowest": "3.3e7, 1.0e6, 1.9e4, 2.1e3"}, "descending by exchange": {"prefactor": "3.3e12, 3.3e12, 3.3e12, 3.3e12 (assumed to be that for descending by a hop, so these rates may be tenfold off or more)", "r²SCAN+rVV10": "4.5e6, 6.8e7, 1.5e9, 8.2e9", "PBEsol": "6.4e6, 8.9e7, 1.8e9, 9.6e9", "RPBE": "5.3e5, 1.2e7, 4.4e8, 3.2e9", "fastest_over_slowest": "12, 7.3, 4.1, 3"}}, "sites_and_saddles_in_r²SCAN+rVV10": {"high site on the terrace, away from its hollow": {"nearest_neighbours_A": "1 Al at 2.27, 1 Al at 2.60, 1 Al at 2.65, 1 Al at 2.67, 1 Al at 2.70", "distance_beyond_the_edge's_row_A": -2.76, "height_over_the_edge's_row_A": 1.3, "most_displaced_atom_of_the_slab": "Al, by 1.00 Å, with its neighbours 1 Pt at 2.27, 1 Al at 2.49, 1 Al at 2.50, 2 Al at 2.51 Å", "adatom's_Hirshfeld_moment_muB": 0.0, "change_in_the_work_function_eV": -0.04, "atoms_around_the_adatom_A": "Pt 0.00 0.00 0.00; Al 0.00 0.43 -2.23; Al -0.02 -2.20 -1.39; Al -2.44 0.17 -1.01; Al 2.45 0.17 -1.04; Al -0.01 2.60 -0.70; Al 1.55 -0.96 -3.58; Al -1.59 -0.95 -3.58; Al 1.54 2.19 -3.15; Al -1.59 2.16 -3.15; Al 2.82 -2.56 -1.67; Al -2.86 -2.54 -1.66; Al 2.84 2.95 -0.84; Al -2.88 2.92 -0.83"}, "saddle on the terrace, whose barrier isn't given": {"nearest_neighbours_A": "1 Al at 2.27, 1 Al at 2.54, 1 Al at 2.59, 1 Al at 2.72", "distance_beyond_the_edge's_row_A": -2.77, "height_over_the_edge's_row_A": 1.34, "most_displaced_atom_of_the_slab": "Al, by 0.95 Å, with its neighbours 1 Pt at 2.27, 1 Al at 2.49, 2 Al at 2.51, 1 Al at 2.53 Å", "adatom's_Hirshfeld_moment_muB": 0.0, "change_in_the_work_function_eV": -0.05, "adatom's_rough_share_of_the_motion_along_the_path": 0.47, "atoms_around_the_adatom_A": "Pt 0.00 0.00 0.00; Al 0.22 0.44 -2.21; Al -2.30 0.18 -1.06; Al 0.14 -2.18 -1.39; Al 0.15 2.62 -0.71; Al 2.72 0.18 -1.13; Al -1.37 -0.92 -3.62; Al -2.68 -2.54 -1.71; Al -1.37 2.15 -3.18; Al -2.70 2.94 -0.87; Al 1.73 -0.95 -3.62"}, "site at the brink": {"nearest_neighbours_A": "2 Al at 2.40, 2 Al at 2.41, 1 Al at 2.42", "distance_beyond_the_edge's_row_A": -1.34, "height_over_the_edge's_row_A": 0.44, "most_displaced_atom_of_the_slab": "Al, by 0.50 Å", "adatom's_Hirshfeld_moment_muB": 0.0, "change_in_the_work_function_eV": 0.04, "atoms_around_the_adatom_A": "Pt 0.00 0.00 0.00; Al -1.67 1.73 -0.09; Al 1.72 1.68 -0.09; Al 1.70 -1.65 -0.43; Al -1.68 -1.67 -0.41; Al 0.02 0.41 -2.38; Al 0.02 -2.40 -2.82; Al -2.84 0.41 -2.40; Al 0.02 3.27 -1.82; Al 2.88 0.41 -2.41"}, "saddle of the descent by a hop": {"nearest_neighbours_A": "2 Al at 2.29", "distance_beyond_the_edge's_row_A": 0.62, "height_over_the_edge's_row_A": 1.61, "most_displaced_atom_of_the_slab": "Al, by 0.15 Å", "adatom's_Hirshfeld_moment_muB": 0.0, "change_in_the_work_function_eV": 0.0, "adatom's_rough_share_of_the_motion_along_the_path": 0.9, "atoms_around_the_adatom_A": "Pt 0.00 0.00 0.00; Al 1.56 -0.33 -1.65; Al -1.56 -0.33 -1.65; Al -0.01 1.46 -3.26; Al 1.41 -3.12 -2.09; Al -1.42 -3.12 -2.09; Al 0.00 -1.34 -3.84"}, "saddle of the descent by exchange": {"nearest_neighbours_A": "1 Al at 2.42, 2 Al at 2.47, 1 Al at 2.54, 1 Al at 2.62, 1 Al at 2.70", "distance_beyond_the_edge's_row_A": -0.36, "height_over_the_edge's_row_A": -0.14, "most_displaced_atom_of_the_slab": "Al, by 1.89 Å, with its neighbours 1 Pt at 2.47, 1 Al at 2.64, 1 Al at 2.73 Å", "adatom's_Hirshfeld_moment_muB": 0.0, "change_in_the_work_function_eV": 0.01, "adatom's_rough_share_of_the_motion_along_the_path": 0.35, "atoms_around_the_adatom_A": "Pt 0.00 0.00 0.00; Al 0.95 -0.69 -2.12; Al -1.24 1.97 0.83; Al 2.44 0.36 0.23; Al -0.61 -2.46 -0.10; Al 0.77 2.11 -1.35; Al -1.88 -0.61 -1.85; Al 2.23 -2.37 -0.22; Al -3.42 0.44 0.26; Al -2.13 2.18 -1.64; Al -0.56 1.11 -3.75; Al -3.42 -2.37 -0.16"}, "site at the step's foot": {"nearest_neighbours_A": "1 Al at 2.40, 1 Al at 2.41, 1 Al at 2.50, 1 Al at 2.51, 1 Al at 2.61", "distance_beyond_the_edge's_row_A": 2.74, "height_over_the_edge's_row_A": -0.67, "most_displaced_atom_of_the_slab": "Al, by 0.22 Å", "adatom's_Hirshfeld_moment_muB": 0.0, "change_in_the_work_function_eV": 0.05, "atoms_around_the_adatom_A": "Pt 0.00 0.00 0.00; Al 1.57 -1.05 -1.49; Al -1.58 -1.05 -1.49; Al -1.46 1.82 -0.92; Al 1.44 1.84 -0.92; Al 0.00 -2.60 0.30; Al -0.01 0.73 -3.23; Al -2.86 -2.83 0.24; Al 2.85 -2.84 0.24"}, "saddle along the step's foot": {"nearest_neighbours_A": "1 Al at 2.30, 1 Al at 2.45, 1 Al at 2.46, 1 Al at 2.65", "distance_beyond_the_edge's_row_A": 2.06, "height_over_the_edge's_row_A": -0.11, "most_displaced_atom_of_the_slab": "Al, by 0.47 Å", "adatom's_Hirshfeld_moment_muB": 0.0, "change_in_the_work_function_eV": 0.03, "adatom's_rough_share_of_the_motion_along_the_path": 0.47, "atoms_around_the_adatom_A": "Pt 0.00 0.00 0.00; Al -0.01 -0.32 -2.28; Al 1.47 -1.96 -0.11; Al -1.47 -1.97 -0.12; Al -0.02 2.33 -1.27; Al 2.84 -0.18 -1.82; Al -2.87 -0.18 -1.82; Al -0.01 -3.08 -2.40; Al 2.82 2.59 -1.46; Al -2.84 2.59 -1.46"}, "rearranged structure": {"nearest_neighbours_A": "1 Al at 2.48, 1 Al at 2.50, 1 Al at 2.54, 1 Al at 2.56, 1 Al at 2.62, 1 Al at 2.68, 1 Al at 2.73", "distance_beyond_the_edge's_row_A": -0.01, "height_over_the_edge's_row_A": -0.54, "most_displaced_atom_of_the_slab": "Al, by 2.87 Å, with its neighbours 1 Pt at 2.56, 1 Al at 2.72, 2 Al at 2.80, 2 Al at 2.81, 3 Al at 2.85 Å", "adatom's_Hirshfeld_moment_muB": 0.0, "change_in_the_work_function_eV": 0.06, "atoms_around_the_adatom_A": "Pt 0.00 0.00 0.00; Al 1.39 -1.09 -1.74; Al -1.50 -1.07 -1.69; Al 1.39 1.85 -1.04; Al -1.41 1.78 -1.17; Al -0.04 -2.62 0.21; Al 2.62 -0.13 0.54; Al -2.65 0.07 0.65; Al -0.04 0.72 -3.43; Al -2.87 -2.76 0.18; Al 2.79 -2.85 0.14; Al -2.86 2.78 0.90"}}, "clean_surface": {"work_function_eV": {"r²SCAN+rVV10": 4.39, "PBEsol": 4.31, "RPBE": 4.2}}, "free_atom": {"moment_muB": {"r²SCAN+rVV10": 2.0, "PBEsol": 2.0, "RPBE": 2.0}, "has_fractional_occupations_in": ["PBEsol"]}, "run_times": ["r²SCAN+rVV10 relaxation of a bulk metal in the DFT code (1 atoms): 7 s on 8 vCPUs (AMD EPYC).", "r²SCAN+rVV10 relaxation of a clean slab (80 atoms): 227 s on 16 vCPUs (Intel Xeon 6975P-C).", "search for sites and paths on the learned potential PET-MAD-S v1.6.0 (81 atoms): 1,018 s on 8 vCPUs (AMD EPYC).", "r²SCAN+rVV10 single points that steer the search in the DFT code, 11 runs (81 atoms): 8 to 27 s each on one H100.", "search for sites and paths on the learned potential PET-MAD-S v1.6.0, corrected to the DFT points so far, 8 runs (81 atoms): 303 to 1,161 s each on 8 vCPUs (AMD EPYC, Intel Xeon).", "r²SCAN+rVV10 points that settle a minimum, and its search for lower states, in the DFT code, 4 runs (81 atoms): 29 to 41 s each on one H100.", "r²SCAN+rVV10 points that settle a saddle, and its search for lower states, in the DFT code, 5 runs (81 atoms): 32 to 41 s each on one H100.", "r²SCAN+rVV10 single point of a clean slab, with the search for lower states, in the DFT code (80 atoms): 19 s on one H100.", "r²SCAN+rVV10 states of a free atom in the DFT code (1 atoms): 323 s on 8 vCPUs (AMD EPYC).", "r²SCAN+rVV10 single points for the adatom's vibrations in the DFT code, 2 runs (81 atoms): 20 s each on one H100.", "PBEsol relaxation of a bulk metal in the DFT code (1 atoms): 5 s on 8 vCPUs (AMD EPYC).", "PBEsol relaxation of a clean slab, 2 runs (80 atoms): 22 to 77 s each on 16 vCPUs (Intel Xeon).", "PBEsol single point of a clean slab, with the search for lower states, in the DFT code (80 atoms): 128 s on 16 vCPUs (Intel Xeon).", "PBEsol states of a free atom in the DFT code (1 atoms): 16 s on 8 vCPUs (AMD EPYC).", "PBEsol points that settle a minimum, and its search for lower states, in the DFT code, 4 runs (81 atoms): 25 to 43 s each on one H100.", "PBEsol points that settle a saddle, and its search for lower states, in the DFT code, 5 runs (81 atoms): 22 to 27 s each on one H100.", "PBEsol single points that steer the search in the DFT code, 3 runs (81 atoms): 8 to 14 s each on one H100.", "RPBE relaxation of a bulk metal in the DFT code (1 atoms): 6 s on 8 vCPUs (AMD EPYC).", "RPBE relaxation of a clean slab, 2 runs (80 atoms): 27 to 114 s each on 16 vCPUs (Intel Xeon, Intel Xeon 6975P-C).", "RPBE single point of a clean slab, with the search for lower states, in the DFT code (80 atoms): 258 s on 16 vCPUs (AMD EPYC 9755).", "RPBE states of a free atom in the DFT code (1 atoms): 24 s on 8 vCPUs (AMD EPYC).", "RPBE points that settle a minimum, and its search for lower states, in the DFT code, 3 runs (81 atoms): 28 to 33 s each on one H100.", "RPBE points that settle a saddle, and its search for lower states, in the DFT code, 4 runs (81 atoms): 24 to 73 s each on one H100."]}